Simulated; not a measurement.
{"formula": "YMgPdCu", "space_group": "F-43m", "property": "plasma frequency and Fermi velocity", "method": {"name": "r²SCAN", "program": "The DFT code and BoltzTraP2 26.3.1", "known_error": "In our tests on 28 metals, its plasma frequencies missed the measured ones by 13% in the median and were mostly too high, most of all in the magnets Fe and FeSn, at 1.7 and 2.6 times the measured."}, "notes": ["BoltzTraP2 interpolated the bands from 256 irreducible k-points. The sums over the Fermi surface are at 300 K, without spin–orbit coupling. The plasma frequency is Drude's, unscreened. All electrons are taken to have one mean free path λ, which isn't calculated. Correlations that make electrons heavier are left out."], "structure": {"cell": {"a": 6.681}, "sites": [["Y", "4a", 0, 0, 0], ["Mg", "4b", 0.5, 0.5, 0.5], ["Pd", "4c", 0.25, 0.25, 0.25], ["Cu", "4d", 0.75, 0.75, 0.75]], "relaxed_in": "r²SCAN", "starting_structure": "a calculated one from the Alexandria database"}, "values": {"plasma_frequency_eV": 6.23, "rms_fermi_velocity_1e5_m_per_s": 6.77, "resistivity_times_mean_free_path_1e-16_ohm_m2": 9.15}, "ground_state": {"method": "r²SCAN", "program": "dft", "energy_above_hull_meV_per_atom": 75, "magnetic_order": "none"}, "notes_on_the_results": {"notes": ["On their own k-mesh, these sums have 0.60 states per eV and atom at the Fermi level."]}, "run_times": {"this_property": ["r²SCAN single point with band energies, 5 runs (4 atoms, 9×9×9 k-mesh): from 7 s (bands at 45 k-points) to 17 s (bands at 320 k-points) on 4 vCPUs, summing to 54 s.", "BoltzTraP2, band interpolation and Boltzmann transport, 3 runs (4 atoms, 4 bands): from 10 s (45 irreducible k-points) to 14 s (104 irreducible k-points) on 4 vCPUs (AMD EPYC), summing to 37 s.", "Together these used 6.1 vCPU-minutes."]}}